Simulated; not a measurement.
{"formula": "Sr2AgWO6", "space_group": "C2/m", "property": "band gap", "method": {"name": "HSE06, without phonons or spin–orbit coupling, but for the values that name the coupling", "program": "dft", "known_error": "We have no test on such magnets, and in our tests on 44 magnetic insulators of 3d metals HSE06 missed the measured gap by 0.7 eV on average."}, "notes": ["Whether the gap is direct is judged in the zone of the magnetic cell, which is twice as large as the crystal's primitive cell and folds its bands.", "That is with the moments along c, and is only an estimate, since a magnet's band edges may be other states in the two methods.", "The remaining notes are on the crystal's structure and ground state.", "r²SCAN can choose the wrong magnetic order, or give one to a crystal that really has none."], "values": {"band_gap_eV": 1.89, "gap_type": "indirect", "least_direct_gap_eV": 2.01, "band_gap_with_spin_orbit_eV": 1.88, "sizes_of_the_largest_moments_within_atomic_spheres_μB": {"Ag": 0.5}}, "structure": {"cell": {"a": 10.248, "b": 5.563, "c": 5.63, "beta": 120.78}, "sites": [["Ag", "2a", 0, 0, 0], ["Sr", "4i", 0.2453, 0, 0.7288], ["W", "2d", 0, 0.5, 0.5], ["O", "4i", 0.2959, 0, 0.2029], ["O", "8j", 0.0562, 0.2577, 0.3225]], "relaxed_in": "r²SCAN", "starting_structure": "a calculated one from the Alexandria database"}, "ground_state": {"method": "r²SCAN", "program": "dft", "energy_above_hull_meV_per_atom": 74, "band_gap_eV": 0.63, "band_gap_with_spin_orbit_eV": 0.63, "magnetic_order": "antiferromagnetic"}, "notes_on_the_results": {"notes": ["The gap with spin–orbit coupling is HSE06's, less the 0.01 eV that the coupling takes from the gap in r²SCAN on this structure."]}, "run_times": {"this_property": ["HSE06 single point with band energies (20 atoms, 24 k-points, bands at 7 k-points, spin-polarised): 44 s on 16 vCPUs (AMD EPYC)."]}}